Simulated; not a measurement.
{"formula": "Y2VPt9", "space_group": "P4/mmm", "property": "Bader charges", "method": {"name": "r²SCAN, with Bader's analysis of the density", "program": "our DFT code", "known_error": "In our tests on over 100 crystals, our DFT code's and VASP's mean charges of an element differed by 0.01 e in the median, and by about 0.3 e at most, in perchlorates, where our DFT code's match a calculation with all the electrons."}, "notes": ["Sites are numbered by element in the order of the structure's list, and are given only where an element's atoms differ by 0.05 e or more.", "A Bader charge is not an oxidation state: in a salt it's usually smaller, and in an alloy it also counts how the atoms share the space.", "Our own script averages the atoms' charges, and gives any maximum of the density on a bond between two like atoms of a non-metal or metalloid to those atoms.", "Electrons between the atoms, as in an electride, count as an atom's unless the density has a maximum there.", "The values leave out spin–orbit coupling.", "The remaining notes are on the crystal's structure and ground state.", "r²SCAN can give a metal moments that are too large, or that the real one lacks, and can choose the wrong order."], "values": {"mean_charges_e": {"Y": 1.8, "V": 1.44, "Pt": -0.56}, "charges_of_unlike_sites_e": {"Pt1": -0.37, "Pt2": -0.6, "Pt3": -0.65, "Pt4": -0.54}, "mean_basin_volumes_Å3": {"Y": 12.1, "V": 9.2, "Pt": 18.1}}, "structure": {"cell": {"a": 4.026, "c": 12.123}, "sites": [["Y", "2g", 0, 0, 0.3295], ["V", "1a", 0, 0, 0], ["Pt", "1c", 0.5, 0.5, 0], ["Pt", "2e", 0, 0.5, 0.5], ["Pt", "2h", 0.5, 0.5, 0.3261], ["Pt", "4i", 0, 0.5, 0.1519]], "relaxed_in": "r²SCAN", "starting_structure": "a calculated one from the Alexandria database"}, "ground_state": {"method": "r²SCAN", "program": "our DFT code", "energy_above_hull_meV_per_atom": 12, "magnetic_order": "antiferromagnetic"}, "run_times": {"this_property": ["Our DFT code, r²SCAN single point with Bader charges (24 atoms, 242 k-points, spin-polarised): 79 s on 16 vCPUs (Intel Xeon)."]}}